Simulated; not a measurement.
{"formula": "Ge3TeSe2", "space_group": "P3m1", "property": "surface energy and band edges", "of": {"face": "(0 0 0 1)", "terminations": ["Ge, with Te at 1.54 Å beneath it as cut", "Se, with Ge at 1.30 Å and Se at 3.35 Å beneath it as cut"]}, "method": {"name": "r²SCAN+rVV10 on a slab", "program": "dft"}, "notes": ["The cut breaks 21.6 Ge–Se (3.11 Å) bonds per nm², for the two new faces together.", "The slab's two sides differ, so its energy and stress are their means, and any pair of numbers is in the order of the terminations.", "The slab is bare and stoichiometric. A learned potential (PET-OMat) chose its cut.", "The values leave out spin–orbit coupling.", "The remaining notes are on the crystal's structure and ground state.", "Without spin–orbit coupling, a narrow gap in r²SCAN+rVV10 of a compound of Sb, Te, Hg or Tl can be too wide as well as too narrow.", "With spin–orbit coupling a gap in r²SCAN+rVV10 is usually too narrow, so it needn't be nearer the real one than the gap without."], "caution": "Some of these results are doubtful; see the notes after them.", "structure": {"cell": {"a": 4.007, "c": 10.456}, "sites": [["Ge", "1a", 0, 0, 0], ["Ge", "1b", "1/3", "2/3", 0.323], ["Ge", "1c", "2/3", "1/3", 0.6801], ["Te", "1a", 0, 0, 0.4702], ["Se", "1b", "1/3", "2/3", 0.8038], ["Se", "1c", "2/3", "1/3", 0.1246]], "relaxed_in": "r²SCAN+rVV10", "starting_structure": "a calculated one from the Open Quantum Materials Database", "slab": {"atoms": 12, "thickness_A": 20.9, "surface_cell": {"a": 4.01, "b": 4.01, "gamma": 120.0}}}, "values": {"mean_surface_energy_J_per_m2": null, "ionisation_energy_eV": null, "electron_affinity_eV": null}, "ground_state": {"method": "r²SCAN+rVV10", "program": "dft", "energy_above_hull_meV_per_atom": 55, "magnetic_order": "none"}, "notes_on_the_results": {"notes": ["As cut, the slab seems to have an electric field inside, from a polar cut or from charge that passes between its sides, and it wasn't relaxed. Another termination of this face needn't have one. Such a field tilts a slab's levels, and makes its energy depend on its thickness. So its figures are unreliable, and none is given as a value."], "on_the_method": {"known_error": "None applies, since it gives no value."}}, "run_times": {"this_property": ["The learned potential PET-OMat, first guess at the structure, which DFT may not use (6 atoms): 12 s on 4 vCPUs (Intel Xeon).", "The learned potential PET-OMat, screening and relaxations of candidate slabs, 6 runs (at most 128 atoms): from 22 s (1 face) to 2.7 min (13 faces) on 16 vCPUs, summing to 6.8 min.", "r²SCAN+rVV10 single point, 31 runs: from 8 s (6 atoms, 1,372 k-points) to 4.8 min (84 atoms, 35 k-points, cell with vacuum) on 16 vCPUs (AMD EPYC), summing to 42 min.", "r²SCAN+rVV10 single point, 4 runs: from 10 s (6 atoms, 196 k-points) to 18 s (6 atoms, 210 k-points) on 4 vCPUs (AMD EPYC), summing to 54 s.", "r²SCAN+rVV10 single point, 4 runs: from 31 s (12 atoms, 132 k-points) to 54 s (6 atoms, 255 k-points) on 4 vCPUs, summing to 2.8 min.", "r²SCAN+rVV10 relaxation in a fixed cell, 6 runs (cell with vacuum): from 53 s (36 atoms, 12 k-points, 6 steps) to 6.2 min (84 atoms, 9 k-points, 12 steps) on 16 vCPUs (AMD EPYC), summing to 16 min.", "r²SCAN+rVV10 single point with band energies, 3 runs (bands at 17 k-points, cell with vacuum): from 99 s (54 atoms, 15 k-points) to 5.7 min (84 atoms, 12 k-points) on 16 vCPUs (AMD EPYC), summing to 11 min.", "r²SCAN+rVV10 single point with band energies (6 atoms, 144 k-points, bands at 1 k-point): 7 s on 4 vCPUs (AMD EPYC).", "HSE06 single point with band energies, 2 runs (6 atoms, 144 k-points): 24 s (bands at 1 k-point) and 34 s (bands at 5 k-points) on 16 vCPUs (AMD EPYC).", "HSE06 single point, 3 runs (cell with vacuum): from 2.9 min (36 atoms, 6 k-points) to 3.4 min (60 atoms, 4 k-points) on 16 vCPUs (AMD EPYC), summing to 9.6 min.", "Together these used 23 vCPU-hours.", "These runs were for 11 cuts of its faces together."]}}